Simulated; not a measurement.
{"formula": "In2Se5", "space_group": "Cc", "property": "Seebeck coefficient against doping and temperature", "of": {"carriers": "holes"}, "method": {"name": "Boltzmann equation at a constant relaxation time, on HSE06's bands with spin–orbit coupling, as our own script fitted them to its levels and r²SCAN's", "program": "The DFT code and BoltzTraP2 26.3.1", "known_error": "In our only tests with gaps over 1 eV in r²SCAN, on three oxides and TiCoSb, whose gaps reach 2.2 eV, it fell short of all 14 measured coefficients, typically by a third. Our checks add no k-points between the lines that a note describes, so a value can occasionally be off by several times what they show, above all where many bands cross near an edge, as in a supercell."}, "notes": ["Each mass is that of one parabolic band with as many holes and the same conductivity or Seebeck coefficient.", "The values without an axis are for grains of all orientations side by side. In so low a symmetry the axes are the conductivity's principal ones, which are found anew at each doping and temperature.", "While one sign of carrier conducts, the coefficient depends on how the relaxation time changes with energy, and not on its length. The second set of values has scattering in proportion to the density of states, which in doped crystals missed measurements by more, nearly always falling short, and sometimes had the wrong sign.", "The highest power factor is sought among the dopings of 10¹⁷ to 10²¹ per cm³ that give the coefficient the carriers' own sign, and leave the Fermi level within 0.5 eV of the gap.", "Doping only moves the Fermi level in the static crystal's bands, which is crude at 10²¹ per cm³. Phonon drag and polarons are left out, and whether the crystal can be so doped or so heated isn't calculated.", "The remaining notes are on the crystal's structure and ground state.", "The gap in r²SCAN+rVV10 is typically 20 to 30% too narrow, by our tests."], "values": {"net_doping_per_cm3": [1e+18, 1e+19, 1e+20, 1e+21], "seebeck_coefficient_microvolt_per_K": {"300 K": [601, 404, 214, 68], "600 K": [688, 489, 293, 110], "900 K": [727, 528, 331, 137]}, "seebeck_coefficient_with_scattering_by_density_of_states_microvolt_per_K": {"300 K": [540, 343, 155, 54], "600 K": [638, 440, 246, 89], "900 K": [690, 492, 296, 113]}, "seebeck_coefficient_by_axis_microvolt_per_K": {"best conducting": {"300 K": [604, 407, 218, 81], "600 K": [699, 501, 306, 123], "900 K": [738, 540, 342, 147]}, "second": {"300 K": [580, 382, 189, 76], "600 K": [645, 446, 249, 113], "900 K": [682, 484, 286, 138]}, "third": {"300 K": [646, 448, 257, 17], "600 K": [711, 513, 314, 58], "900 K": [738, 539, 340, 92]}}, "conductivity_over_relaxation_time_1e18_per_ohm_m_s": {"300 K": [0.017, 0.17, 1.6, 12], "600 K": [0.013, 0.13, 1.3, 10], "900 K": [0.011, 0.11, 1.1, 9.1]}, "conductivity_over_relaxation_time_by_axis_1e18_per_ohm_m_s": {"best conducting": {"300 K": [0.028, 0.27, 2.6, 21], "600 K": [0.023, 0.23, 2.3, 20], "900 K": [0.02, 0.2, 2.0, 18]}, "second": {"300 K": [0.017, 0.17, 1.5, 6.9], "600 K": [0.01, 0.099, 0.93, 6.0], "900 K": [0.0067, 0.066, 0.64, 5.1]}, "third": {"300 K": [0.0062, 0.062, 0.65, 6.8], "600 K": [0.0064, 0.064, 0.64, 5.3], "900 K": [0.0057, 0.057, 0.57, 4.2]}}, "undoped_seebeck_coefficient_microvolt_per_K": {"900 K": -772}, "undoped_seebeck_coefficient_with_scattering_by_density_of_states_microvolt_per_K": {"900 K": -1031}, "undoped_seebeck_coefficient_by_axis_microvolt_per_K": {"best conducting": {"900 K": -979}, "second": {"900 K": -446}, "third": {"900 K": -750}}, "undoped_conductivity_over_relaxation_time_1e18_per_ohm_m_s": {"900 K": 5.8e-05}, "undoped_conductivity_over_relaxation_time_by_axis_1e18_per_ohm_m_s": {"best conducting": {"900 K": 8.3e-05}, "second": {"900 K": 5e-05}, "third": {"900 K": 4e-05}}, "undoped_carriers_of_each_sign_per_cm3": {"900 K": 780000000000000.0}, "fermi_level_below_the_valence_band_top_eV": {"300 K": [-0.11, -0.05, 0.01, 0.12], "600 K": [-0.29, -0.17, -0.05, 0.11], "900 K": [-0.49, -0.31, -0.13, 0.08]}, "conductivity_mass_in_electron_masses": {"300 K": [1.7, 1.7, 1.7, 2.4], "600 K": [2.1, 2.2, 2.2, 2.7], "900 K": [2.6, 2.6, 2.7, 3.1]}, "seebeck_mass_in_electron_masses": {"300 K": [2.3, 2.3, 2.3, 2.3], "600 K": [2.2, 2.2, 2.2, 2.0], "900 K": [2.0, 2.0, 2.0, 1.8]}, "highest_power_factor_over_relaxation_time_1e10_W_per_m_K2_s": {"300 K": 8.3, "600 K": 15, "900 K": 19}, "doping_at_that_power_factor_per_cm3": {"300 K": 2e+20, "600 K": 4e+20, "900 K": 6e+20}, "seebeck_coefficient_at_that_power_factor_microvolt_per_K": {"300 K": 150, "600 K": 175, "900 K": 185}, "gap_of_these_bands_eV": 1.88}, "structure": {"cell": {"a": 4.091, "b": 15.516, "c": 12.247, "beta": 93.76}, "sites": [["In", "4a", 0, -0.0025, 0], ["In", "4a", 0.0418, 0.3797, 0.1914], ["Se", "4a", 0.0438, 0.0156, 0.7234], ["Se", "4a", 0.0786, 0.311, 0.6002], ["Se", "4a", 0.405, 0.3442, 0.4496], ["Se", "4a", 0.4629, 0.2765, 0.7476], ["Se", "4a", 0.4907, 0.1058, 0.4704]], "relaxed_in": "r²SCAN+rVV10", "starting_structure": "a guess, made by putting other elements into another crystal's structure, and relaxing or resizing it with learned potentials"}, "ground_state": {"method": "r²SCAN+rVV10", "program": "dft", "energy_above_hull_meV_per_atom": 19, "magnetic_order": "none"}, "notes_on_the_results": {"notes": ["The bands are r²SCAN's, corrected by a fit to HSE06's own levels at 36 k-points. Near the edges the fit misses a point that is left out of it by about 4 meV, on average.", "The bands have a gap of 1.88 eV, against a gap of 1.43 eV in r²SCAN with spin–orbit coupling.", "The sums count the calculated bands' states within 1.2 eV of the band edges, with BoltzTraP2's limit on the Fermi function's argument (fd._FD_XMAX) set to 60. For the second set, our script finds the mean squared velocity at each energy in bins of 0.005 meV, on up to eight randomly shifted k-meshes.", "BoltzTraP2 interpolated the bands from 865 k-points that symmetry leaves distinct, and misses further points near the edges by about 1 meV. The crystal's lattice planes lie up to 12.2 Å apart, so each k-point near a band edge was put on a line of 16 across the zone, at right angles to those planes. As a check, the sums were repeated with lines of half as many, and with a Fourier series that is smoother from one line to the next, each time with other random shifts. That changes the given tables of Seebeck coefficients and conductivities by 4% or less, with a coefficient's size taken as at least 86 μV/K and at most 500.", "The undoped values hang on the gap, and the coefficient above all on the assumption that electrons and holes have the same relaxation time. At 900 K they hold only for a perfect crystal, since a real one's defects can outnumber so few carriers. At 300 and 600 K so few carriers cross the gap that they aren't given.", "The remaining notes are on the crystal's structure and ground state.", "An estimate puts this formula's other structure higher. It rests on a stored DFT result in the DFT code's r²SCAN, shifted by a fit to the scale of the DFT code's r²SCAN+rVV10. Only the shift depends on a structure that a learned potential relaxed."]}, "run_times": {"this_property": ["r²SCAN single point (14 atoms, 24 k-points): 18 s on 4 vCPUs (AMD EPYC).", "r²SCAN single point (14 atoms, 108 k-points): 15 s on 16 vCPUs (AMD EPYC).", "r²SCAN single point with band energies (14 atoms, 24 k-points, bands at 66 k-points): 22 s on 16 vCPUs (AMD EPYC).", "r²SCAN single point with band energies, 2 runs (14 atoms, 24 k-points): 28 s (bands at 16 k-points) and 28 s (bands at 15 k-points) on 4 vCPUs (AMD EPYC).", "r²SCAN+SOC single point with band energies, 6 runs (14 atoms, 24 k-points): from 22 s (bands at 7 k-points) to 67 s (bands at 61 k-points) on 16 vCPUs (AMD EPYC), summing to 4.5 min.", "Gaussian-process model of a hybrid's correction to the bands, 3 runs: 1 to 2 s each on 4 vCPUs (AMD EPYC), summing to 5 s.", "HSE06+SOC single point with band energies, 4 runs (14 atoms, 12 k-points, light settings): from 2.6 min (bands at 6 k-points) to 3.4 min (bands at 9 k-points) on 32 vCPUs (AMD EPYC), summing to 12 min.", "r²SCAN+SOC single point with band energies, 10 runs (14 atoms, 24 k-points): from 1.8 min to 5.7 min (both of those: bands at 70 k-points) on 16 vCPUs (Intel Xeon), summing to 31 min.", "BoltzTraP2, band interpolation and Boltzmann transport, 3 runs (14 atoms, 28 bands): from 39 s (435 irreducible k-points) to 57 s (865 irreducible k-points) on 4 vCPUs (Intel Xeon), summing to 2.5 min.", "Together these used 16 vCPU-hours."]}}